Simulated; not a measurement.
{"formula": "Ba12Cl5F19", "space_group": "P-62m", "property": "dielectric response", "method": {"name": "r²SCAN perturbation theory, at 0 K", "program": "dft", "known_error": "In our tests against measurements, in r²SCAN, electronic permittivities of main-group and closed-shell compounds were typically 4% too high (65 crystals), and static ones under 20 were 4% off (85, mostly measured at room temperature)."}, "notes": ["The indices and the reflectance, at normal incidence, hold well below the gap and above the vibrations, and the polarisability is by Clausius and Mossotti's relation. A single permittivity is a mean over directions, and the single index and the reflectance follow from the mean electronic permittivity. The principal indices are listed lowest first, and the birefringence is their spread.", "Tensors have x along a and y in the plane of a and b, and a Born tensor is that of the atom at its site's listed position, with a row for each direction of the field. An element's sites are numbered in the structure's order.", "The listed frequencies are harmonic, at Γ and transverse, with each degenerate set given once. Stability away from Γ wasn't calculated.", "The static permittivity is for a cell that keeps its shape, so it leaves out any part from a piezoelectric strain.", "The remaining notes are on the crystal's structure and ground state.", "The gap of a halide in r²SCAN is typically 25 to 35% too narrow, by our tests."], "values": {"static_permittivity": 9.89, "electronic_permittivity": 2.61, "ionic_permittivity": 7.29, "refractive_index": 1.62, "principal_refractive_indices": [1.612, 1.612, 1.62], "birefringence": 0.008, "reflectance_below_the_gap": 0.055, "electronic_polarisability_Å3_per_formula_unit": 61.0, "static_permittivity_tensor": [[9.29, 0, 0], [0, 9.29, 0], [0, 0, 11.1]], "electronic_permittivity_tensor": [[2.6, 0, 0], [0, 2.6, 0], [0, 0, 2.62]], "born_charges_e": [{"site": "Ba1", "mean": 2.65, "tensor": [[2.81, 0, 0], [0, 2.53, 0], [0, 0, 2.61]]}, {"site": "Ba2", "mean": 2.64, "tensor": [[2.6, 0, 0], [0, 2.66, 0], [0, 0, 2.65]]}, {"site": "Ba3", "mean": 2.65, "tensor": [[2.57, -0.05, 0], [-0.09, 2.78, 0], [0, 0, 2.58]]}, {"site": "Cl1", "mean": -1.2, "tensor": [[-1.1, 0.01, 0], [-0.01, -1.1, 0], [0, 0, -1.38]]}, {"site": "Cl2", "mean": -1.2, "tensor": [[-1.13, 0, 0], [0, -1.12, 0], [0, 0, -1.35]]}, {"site": "F1", "mean": -1.39, "tensor": [[-1.68, 0, 0], [0, -1.68, 0], [0, 0, -0.81]]}, {"site": "F2", "mean": -1.32, "tensor": [[-1.4, 0, 0], [0, -1.28, 0], [0, 0, -1.27]]}, {"site": "F3", "mean": -1.4, "tensor": [[-1.47, 0, 0], [0, -1.36, 0], [0, 0, -1.36]]}, {"site": "F4", "mean": -1.36, "tensor": [[-1.29, 0.03, 0], [0.05, -1.4, 0], [0, 0, -1.39]]}, {"site": "F5", "mean": -1.35, "tensor": [[-1.45, 0.05, 0], [0.06, -1.35, 0], [0, 0, -1.24]]}], "infrared_active_frequencies_cm-1": [59, 63, 67, 72, 79, 93, 101, 104, 109, 115, 125, 127, 132, 135, 138, 143, 144, 152, 190, 196, 201, 215, 221, 227, 234, 247, 251, 262, 279, 289, 297, 309, 335], "permittivity_that_each_adds": [0.01, 0.0, 0.2, 0.4, 0.06, 0.53, 0.02, 0.01, 0.43, 1.31, 0.56, 0.91, 0.02, 0.13, 0.11, 0.0, 0.14, 0.03, 0.7, 0.32, 0.18, 0.2, 0.15, 0.14, 0.29, 0.07, 0.01, 0.23, 0.04, 0.01, 0.02, 0.07, 0.0], "other_optical_frequencies_cm-1": [45, 49, 50, 54, 55, 64, 66, 76, 104, 110, 113, 114, 122, 122, 127, 136, 137, 137, 163, 186, 189, 192, 193, 194, 211, 222, 231, 235, 237, 239, 240, 243, 245, 278, 288, 321, 337], "highest_polar_longitudinal_frequency_cm-1": 350}, "structure": {"cell": {"a": 14.08, "c": 4.266}, "sites": [["Ba", "3f", 0.178, 0, 0], ["Ba", "3f", 0.6267, 0, 0], ["Ba", "6k", 0.1662, 0.4755, 0.5], ["Cl", "2c", "1/3", "2/3", 0], ["Cl", "3g", 0.8113, 0, 0.5], ["F", "1a", 0, 0, 0], ["F", "3f", 0.4386, 0, 0], ["F", "3g", 0.2797, 0, 0.5], ["F", "6j", 0.1823, 0.3759, 0], ["F", "6k", 0.1256, 0.6382, 0.5]], "relaxed_in": "r²SCAN", "starting_structure": "a calculated one from the Materials Project"}, "ground_state": {"method": "r²SCAN", "program": "dft", "energy_above_hull_meV_per_atom": 5, "magnetic_order": "none"}, "notes_on_the_results": {"notes": ["Of the 7.29 that the ions add to the mean permittivity, 1.31 comes from the vibration at 115 cm⁻¹ (kinetic energy 67% F and 26% Ba), 0.91 from that at 127 cm⁻¹ (78% Cl and 16% Ba) and 0.70 from that at 190 cm⁻¹ (86% F). The lowest vibration that adds 0.1 or more is at 67 cm⁻¹ (83% Ba and 11% F), and adds 0.20. The polar vibrations' mean frequency, weighted by what each adds and taken over inverse squares, is 121 cm⁻¹.", "The lowest optical vibration's kinetic energy is 82% Ba and 15% F, and the highest one's 89% F and 11% Ba."]}, "run_times": {"this_property": ["r²SCAN DFPT Γ-point phonons, permittivity and Born charges with their ground state (36 atoms, 24 k-points, further k-points of its own for the field's response): 1.9 min on 16 vCPUs (AMD EPYC)."]}}